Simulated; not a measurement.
{"formula": "GeAs", "space_group": "C2/m", "property": "spin–orbit splittings at the band edges", "method": {"name": "r²SCAN with spin–orbit coupling", "program": "dft", "known_error": "In our tests on 11 semiconductors with no atom heavier than tellurium, r²SCAN's split-off energies were typically 5% under the measured ones (in Carrier and Wei, arXiv:cond-mat/0403409), while its gaps are usually too narrow, and its spin splittings have had only one test against measurement (Sakano et al., arXiv:1205.3005)."}, "notes": ["The bands, and so the gap, were made self-consistent with spin–orbit coupling, with no atom moved.", "The crystal has an inversion, which with time reversal keeps every level twofold, so no band's spins are split.", "Coordinates of k are in the reciprocal axes of the conventional cell."], "caution": "The crystal's structure or ground state is in some doubt; see the notes after the results.", "structure": {"cell": {"a": 15.96, "b": 3.784, "c": 9.614, "beta": 102.83}, "sites": [["Ge", "4i", 0.0678, 0, 0.0902], ["Ge", "4i", 0.2576, 0, 0.7117], ["Ge", "4i", 0.3713, 0, 0.578], ["As", "4i", 0.034, 0, 0.3303], ["As", "4i", 0.3426, 0, 0.317], ["As", "4i", 0.3433, 0, 0.9561]], "relaxed_in": "r²SCAN+rVV10", "starting_structure": "a calculated one from the Materials Project"}, "values": {"r²SCAN_gap_without_the_coupling_eV": 0.68, "r²SCAN_gap_with_the_coupling_eV": 0.67, "valence_top_at": "zone-boundary point k = (1, 0, −0.5)", "conduction_bottom_at": "zone-boundary point k = (1, 0, −0.5)", "valence_spin_splitting_meV": 0, "valence_spin_splitting_coefficient_α_eV_Å": 0, "conduction_spin_splitting_meV": 0, "conduction_spin_splitting_coefficient_α_eV_Å": 0}, "measured": ["Measured: band gap 0.8 eV (monoclinic layered, single crystal, 77 K, scanning tunnelling spectroscopy)."], "ground_state": {"method": "r²SCAN+rVV10", "program": "dft", "energy_above_hull_meV_per_atom": 0, "magnetic_order": "none"}, "notes_on_the_results": {"notes": ["Without the coupling, neither edge is a threefold level that lies clear of the other bands, so no split-off energy is given.", "The remaining notes are on the crystal's structure and ground state.", "At its size, the gap in r²SCAN+rVV10 is typically 20 to 40% too narrow, by our tests, and can be under half the real one."]}, "run_times": {"this_property": ["r²SCAN single point, 2 runs (12 atoms): 5 s (36 k-points) and 12 s (144 k-points) on 4 vCPUs (AMD EPYC).", "r²SCAN single point with band energies (12 atoms, 96 k-points, bands at 158 k-points): 11 s on 16 vCPUs (AMD EPYC).", "r²SCAN single point with band energies, 2 runs (12 atoms, 96 k-points): 13 s (bands at 17 k-points) and 14 s (bands at 26 k-points) on 4 vCPUs (AMD EPYC).", "r²SCAN+SOC single point with band energies (12 atoms, 60 k-points, with a search for the band edges): 11 min on 16 vCPUs (Intel Xeon).", "Together these used 3.1 vCPU-hours."]}}